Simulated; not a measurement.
{"formula": "LaAc4N5", "space_group": "I4", "property": "Bader charges", "method": {"name": "r²SCAN, with Bader's analysis of the density", "program": "our DFT code", "known_error": "In our tests on over 100 crystals, our DFT code's and VASP's mean charges of an element differed by 0.01 e in the median, and by about 0.3 e at most, in perchlorates, where our DFT code's match a calculation with all the electrons."}, "notes": ["A Bader charge is not an oxidation state: in a salt it's usually smaller, and in an alloy it also counts how the atoms share the space.", "Our own script averages the atoms' charges, and gives any maximum of the density on a bond between two like atoms of a non-metal or metalloid to those atoms.", "The values leave out spin–orbit coupling."], "caution": "The crystal's structure or ground state is in some doubt; see the notes after the results.", "structure": {"cell": {"a": 8.453, "c": 5.848}, "sites": [["La", "2a", 0, 0, 0], ["Ac", "8c", 0.102, 0.2992, 0.5031], ["N", "2a", 0, 0, 0.591], ["N", "8c", 0.0966, 0.2957, 0.064]], "relaxed_in": "r²SCAN", "starting_structure": "a calculated one from the Alexandria database"}, "values": {"mean_charges_e": {"La": 1.79, "Ac": 1.92, "N": -1.9}, "mean_basin_volumes_Å3": {"La": 21.0, "Ac": 23.8, "N": 18.6}}, "ground_state": {"method": "r²SCAN", "program": "our DFT code", "energy_above_hull_meV_per_atom": 0, "magnetic_order": "none"}, "notes_on_the_results": {"notes": ["The remaining notes are on the crystal's structure and ground state.", "In r²SCAN, a gap as narrow as this crystal's is often half the real one, or less."]}, "run_times": {"this_property": ["Our DFT code, r²SCAN single point with Bader charges (10 atoms, 256 k-points): 37 s on 4 vCPUs (Intel Xeon)."]}}